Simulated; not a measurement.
{"formula": "Ca2(BO3)(OH)·H2O", "space_group": "P1", "property": "refractive index and optical absorption", "method": {"name": "r²SCAN by independent particles, moved to HSE06's gap, without excitons, local fields, phonons or spin–orbit coupling", "program": "dft", "known_error": "In our tests on 54 crystals with direct gaps over 1.2 eV, it missed the refractive index measured below the gap by 3% on average, while Abbe numbers were about a quarter too high, and absorption near the edge was often only half the measured."}, "notes": ["The remaining notes are on the crystal's structure and ground state.", "The gap in r²SCAN is typically 20 to 30% too narrow, by our tests."], "caution": "The crystal's structure or ground state is in some doubt; see the notes after the results.", "structure": {"cell": {"a": 4.434, "b": 5.142, "c": 6.055, "alpha": 73.49, "beta": 75.87, "gamma": 65.58}, "sites": [["Ca", "1a", 0, 0, 0], ["Ca", "1a", 0.4057, 0.3944, 0.5933], ["H", "1a", -0.0318, -0.0749, 0.4606], ["H", "1a", 0.3263, 0.3512, 0.1427], ["H", "1a", 0.3671, 0.0523, 0.3143], ["B", "1a", 0.801, 0.6408, 0.8316], ["O", "1a", 0.0692, 0.5539, 0.9504], ["O", "1a", 0.1791, 0.8525, 0.3633], ["O", "1a", 0.4778, 0.2066, 0.2554], ["O", "1a", 0.5656, 0.9197, 0.8175], ["O", "1a", 0.8205, 0.4376, 0.7148]], "relaxed_in": "r²SCAN", "starting_structure": "a calculated one from the Open Quantum Materials Database"}, "values": {"refractive_index_at_long_wavelengths": 1.6, "electronic_permittivity": 2.56, "refractive_index_at_589_nm": 1.61, "refractive_index_at_589_nm_by_polarisation": {"at 41° from c": 1.58, "at 6° from b": 1.63, "at 41° from a": 1.63}, "birefringence_at_long_wavelengths": 0.045, "birefringence_at_589_nm": 0.047, "abbe_number": 63, "onset_of_direct_absorption_at_1_per_μm_eV": 6.76, "onset_above_band_gap_eV": 0.8, "onset_of_direct_absorption_at_10_per_μm_eV": 7.66, "direct_absorption_at_589_nm_per_μm": 0, "efficiency_of_an_ideal_solar_cell_0.5_μm_thick_by_direct_absorption_percent": 0.0}, "ground_state": {"method": "r²SCAN", "program": "dft", "energy_above_hull_meV_per_atom": 57, "magnetic_order": "none"}, "notes_on_the_results": {"notes": ["Every transition is moved up by 1.17 eV, which makes the least direct gap 6.28 eV, as in HSE06. The band gap in HSE06 is 5.96 eV, and without phonons nothing is absorbed between the two.", "The transition across r²SCAN's least direct gap, at Γ, is weak: its Kane energy 2|p|²/m is 0.01 eV, as a mean over polarisations. The first transition at that point whose mean Kane energy is 1 eV or more lies 0.43 eV higher.", "Direct absorption that is under 1 per μm, but can still matter in a thick piece, begins at the least direct gap of 6.28 eV.", "Some polarisation reaches 1 per μm at 6.71 eV, and at 7.27 eV all of them do, a spread of 0.56 eV. The first polarisation lies at 33° from c and the last at 50° from c, 83° apart.", "Up to 13 eV, the mean ε₂, smoothed by 0.1 eV, has a peak of 3.0 at 9.8 eV.", "The onsets share the error of HSE06's gap. In our tests on crystals other than halides to which it gave 4 to 6 eV, HSE06 missed 14 measured band gaps by 0.4 eV on average, nearly always too narrow, and 28 edges of absorption by as much, either way.", "The remaining notes are on the crystal's structure and ground state.", "The crystal's relaxation moved far from the starting structure."]}, "run_times": {"this_property": ["HSE06 single point with band energies (11 atoms, 60 k-points, bands at 6 k-points): 22 s on 16 vCPUs (Intel Xeon).", "r²SCAN single point with independent-particle optics (11 atoms, 168 k-points, 84-point k-mesh for the optics, 67 bands, k·p interpolation between the k-points): 51 s on 4 vCPUs (Intel Xeon).", "r²SCAN single point with independent-particle optics (11 atoms, 168 k-points, 1 k-point for the optics, 30 empty bands): 30 s on 4 vCPUs (Intel Xeon).", "Together these used 11 vCPU-minutes."]}}